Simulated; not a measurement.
{"formula": "CaNiCu", "space_group": "Cm", "property": "optical response and colour of a metal", "method": {"name": "r²SCAN", "program": "dft", "known_error": "In our tests on 21 metals, its reflectance near 633 nm missed the measured one by 4 percentage points in the median, but by 19 to 28 in copper, TiN and AuAl₂, and in an earlier test by 38 in VN."}, "notes": ["The spectrum is that of independent particles, without local fields or spin–orbit coupling. The free electrons' damping isn't calculated, but taken as 0.1 eV. The transitions between bands are smeared by 0.1 eV, and their lifetimes, which would smooth peaks and dips, are left out.", "A reflectance is a flat surface's at normal incidence, and the colour is that of its mirror reflection in daylight. They and ε are means over polarisations. The film is free-standing and has that mean ε, and the sunlight is AM1.5G. The sphere is far smaller than the wavelength, and a value for a range is a mean over photon energy.", "r²SCAN puts the filled d bands of Cu too high, so any transitions from them begin too low, in a true metal by some tenths of an eV.", "The lowest plasmon is taken as the first energy at which ε₁ rises through zero with an ε₂ under 2, or under 5 if that zero is sharp. The strongest peak of energy loss can lie far higher. Over 8 eV ε₁ often grazes zero, so the plasmon can be many eV wide, and another zero could have counted. Its energy hasn't been tested against measurement."], "caution": "The crystal's structure or ground state is in some doubt; see the notes after the results.", "values": {"unscreened_plasma_energy_of_free_electrons_eV": 3.61, "least_unscreened_plasma_energy_over_polarisations_eV": 2.95, "polarisation_of_plasmon_and_onset": "in the direction in which the crystal conducts best", "lowest_plasmon_eV": 8.07, "interband_onset_eV": null, "reflectance_percent": {"450 nm": 53, "550 nm": 56, "633 nm": 56, "650 nm": 56}, "permittivity_at_633_nm": {"ε1": -5.5, "ε2": 16}, "interband_ε2": {"0.5 eV": 62, "0.75 eV": 34, "1 eV": 29, "1.25 eV": 23, "1.5 eV": 20, "2 eV": 15, "3 eV": 8.2, "5 eV": 4.5}, "plasmonic_quality_−ε1/ε2_at_633_nm": 0.34, "colour_CIELAB": {"L*": 80, "a*": 0, "b*": 3, "C*": 3}, "sunlight_absorbed_by_an_opaque_piece_percent": 41, "daylight_through_a_10_nm_film_percent": 32, "width_of_hyperbolic_range_eV": 0.0, "absorption_of_a_small_sphere_in_water_um2_per_um3": {"400 to 700 nm": 19, "700 to 1350 nm": 6.2}, "mean_interband_ε2_from_800_to_2500_nm": 30}, "structure": {"cell": {"a": 10.328, "b": 4.039, "c": 5.593, "beta": 110.31}, "sites": [["Ca", "2a", 0, 0, 0], ["Ca", "2a", 0.2176, 0, 0.6113], ["Ni", "2a", 0.3128, 0, 0.1786], ["Ni", "2a", 0.71, 0, 0.991], ["Cu", "2a", 0.506, 0, 0.5954], ["Cu", "2a", 0.8856, 0, 0.4108]], "relaxed_in": "r²SCAN", "starting_structure": "a calculated one from the Alexandria database"}, "ground_state": {"method": "r²SCAN", "program": "dft", "energy_above_hull_meV_per_atom": 53, "magnetic_order": "none"}, "notes_on_the_results": {"notes": ["The free electrons' plasma energy is 3.61 eV (4.0 at 47° from c, 3.8 along b and 3.0 at 26° from a). The plasmon is given for light polarised in the direction in which the crystal conducts best. With the transitions between bands, the lowest plasmon lies at 8.07 eV, where that polarisation's ε₁ rises through zero and ε₂, with the free electrons' part, is 1.2.", "For light polarised in the direction in which the crystal conducts best, the ε₂ of the transitions between bands is already over 1 at 0.3 eV, the lowest energy that is looked at, so no onset is given. A clear window, in which it stays under 1 just above the plasmon, is looked for only where the plasmon lies under 5 eV.", "At 633 nm, by axis, ε is −11 + 17i along b, −11 + 21i at 50° from c and 4.9 + 10i at 29° from a. Depending on the polarisation, the reflectance runs from 37 to 66%, a contrast of 29 points.", "The absorption of a small sphere of it in water has no strong, clear peak between 0.5 and 5 eV, but rises to 123 μm² per μm³ by 5 eV. The sphere's plasmon needs ε₁ near −3.5 and a small ε₂.", "From 0.98 eV to 4.13 eV, ε₁ is negative for one polarisation and positive for another, and that is the widest of several such stretches. But to count as hyperbolic it has to be larger in size than ε₂ in both, and no such range is 0.05 eV wide. Within that stretch it comes nearest at 1.50 eV, where ε is −14 + 25i along b and 5.7 + 10i at 27° from a.", "The remaining notes are on the crystal's structure and ground state.", "Another structure of this formula, one from OQMD in space group Imma, lies 46 meV per atom below the crystal."]}, "run_times": {"this_property": ["r²SCAN single point with independent-particle optics (6 atoms, 576 k-points, 288-point k-mesh for the optics, 101 bands, k·p interpolation between the k-points): 2.6 min on 4 vCPUs (Intel Xeon)."]}}